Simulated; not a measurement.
{"formula": "MgSiO3", "space_group": "Pnma", "property": "point defect", "of": {"defect": "F on O's site", "site": ["O", "4c", 0.466, 0.25, 0.6034]}, "method": {"name": "HSE06 supercell at one k-point, with the atoms held where r²SCAN left them after a search in PBEsol, and corrected for its size", "program": "VASP 6.6.1, with our DFT code for the band gap and the permittivities, and pydefect 0.10.1 for the correction"}, "notes": ["Charges from +1 to −1 were calculated, in a supercell of 80 atoms whose images lie 9.5 Å apart. There, at one mean-value k-point, away from Γ, VASP relaxed twelve defect structures with PBEsol, and then, with r²SCAN, the best at each charge that the defect held. A relaxation stops, often at its first step in the second functional, once it is predicted to gain under 4 meV more in the first or 8 meV in the second, and that gain is counted. One that runs out of steps may have up to 50 meV left. The size correction (after Kumagai and Oba) uses a static permittivity of 13 to 24 by axis. Of two sites it is on the one that is lowest at a charge of +1, by 0.00 eV in PBEsol. Its other charges were started only there, and on another site its levels may differ.", "Only the nearest neighbours are listed, so longer bonds may be left out.", "The remaining notes are on the crystal's structure and ground state.", "The measured crystal that matches it was made under high pressure, and may be only metastable at normal pressure.", "A real form can lie above another if it is made at high pressure or temperature. DFT can also misrank two forms, as r²SCAN puts rutile above anatase, and hcp Co above bcc.", "The gap in r²SCAN is typically 20 to 30% too narrow, by our tests."], "caution": "Some of these results are doubtful; see the notes after them.", "structure": {"cell": {"a": 4.933, "b": 6.899, "c": 4.774}, "sites": [["Mg", "4c", 0.0576, 0.25, 0.4849], ["Si", "4a", 0, 0, 0], ["O", "4c", 0.466, 0.25, 0.6034], ["O", "8d", 0.2015, 0.5534, 0.6965]], "relaxed_in": "r²SCAN", "starting_structure": "a measured one from the Crystallography Open Database"}, "values": {"host_band_gap_eV": 7.93, "stable_charges": [1, -1], "transition_levels": [{"charges": "+1/-1", "above_valence_band_eV": 6.95, "below_conduction_band_eV": 0.99}]}, "ground_state": {"method": "r²SCAN", "program": "our DFT code", "energy_above_hull_meV_per_atom": 201, "magnetic_order": "none"}, "notes_on_the_results": {"notes": ["VASP then ran HSE06 on three of the defect's structures and on the perfect cell, with the atoms held. Those are the states that were stable in r²SCAN or might become so, and the hybrid hasn't tested any other charge. The valence-band top is the perfect cell's highest level, moved by r²SCAN's step from its k-point to the true top, and the gap of 7.9 eV is HSE06's by our DFT code.", "As the Fermi level rises through the gap, the defect's charge goes from +1 to −1. (+1/−1) lies 6.95 eV above the valence-band top and 0.99 eV below the conduction-band bottom. It takes more than one electron at once (negative U), and there the charge 0 lies 0.16 eV higher.", "Counting from the valence-band top, the study from r²SCAN's energies, in the same gap, has (+1/−1) at 7.07 eV.", "At a charge of +1, it has 2 Si at 1.99 Å and 2 Mg at 2.04 to 2.16 Å, where O had 2 Si at 1.80 Å and 2 Mg at 2.02 to 2.09 Å. At a charge of −1, it has 1 Si at 1.70 Å and 2 Mg at 1.88 to 2.14 Å, where O had 2 Si at 1.80 Å and 2 Mg at 2.02 to 2.09 Å (of which 1 Si is now 2.50 Å away), and lies 0.7 Å off the site.", "HSE06 often makes so wide a gap too narrow, by a few tenths of an eV or, in the widest, by over 2 eV, so levels may lie further from one edge or both than is given, and one just inside the true gap may be missed.", "The remaining notes are on the crystal's structure and ground state.", "The crystal lies 201 meV per atom above another structure of this formula, a measured one (COD 1548551) in space group P2_1/c."], "on_the_method": {"known_error": "Twenty donors' levels were 0.13 eV from measured ones on average, but the eight deeper than 0.1 eV were 0.3 off and the worst 1.2."}}, "run_times": {"this_property": ["Our DFT code, r²SCAN single point (20 atoms, 72 k-points): 11 s on 4 vCPUs (Intel Xeon).", "Our DFT code, HSE06 single point with band energies (20 atoms, 32 k-points, bands at 1 k-point): 34 s on 16 vCPUs (Intel Xeon).", "Our DFT code, r²SCAN single point with band energies (20 atoms, 108 k-points, bands at 4 k-points): 12 s on 4 vCPUs (Intel Xeon).", "Our DFT code, r²SCAN DFPT Γ-point phonons, permittivity and Born charges with their ground state (20 atoms, 72 k-points, further k-points of its own for the field's response): 28 s on 16 vCPUs (AMD EPYC).", "pydefect, finite-size charge corrections, 13 runs: 2 to 3 s each on 4 vCPUs, summing to 27 s.", "Its runs, timed or not, include those on the perfect crystal, and the semilocal search for the defect's structures."]}}